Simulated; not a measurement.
{"formula": "ZrTa3B4", "space_group": "Pmm2", "property": "Bader charges", "method": {"name": "r²SCAN, with Bader's analysis of the density", "program": "our DFT code", "known_error": "In our tests on over 100 crystals, our DFT code's and VASP's mean charges of an element differed by 0.01 e in the median, and by about 0.3 e at most, in perchlorates, where our DFT code's match a calculation with all the electrons."}, "notes": ["Sites are numbered by element in the order of the structure's list, and are given only where an element's atoms differ by 0.05 e or more.", "A Bader charge is not an oxidation state: in a salt it's usually smaller, and in an alloy it also counts how the atoms share the space.", "Our own script averages the atoms' charges, and gives any maximum of the density on a bond between two like atoms of a non-metal or metalloid to those atoms.", "Electrons between the atoms, as in an electride, count as an atom's unless the density has a maximum there.", "The values leave out spin–orbit coupling."], "values": {"mean_charges_e": {"Zr": 1.48, "Ta": 1.05, "B": -1.16}, "charges_of_unlike_sites_e": {"Ta1": 1.15, "Ta2": 1.15, "Ta3": 0.84, "B1": -1.15, "B2": -1.12, "B3": -1.15, "B4": -1.2}, "mean_basin_volumes_Å3": {"Zr": 12.4, "Ta": 13.8, "B": 10.1}}, "structure": {"cell": {"a": 3.17, "b": 3.323, "c": 8.927}, "sites": [["Zr", "1a", 0, 0, 0], ["Ta", "1b", 0, 0.5, 0.4991], ["Ta", "1c", 0.5, 0, 0.7034], ["Ta", "1d", 0.5, 0.5, 0.2174], ["B", "1a", 0, 0, 0.2996], ["B", "1b", 0, 0.5, 0.787], ["B", "1c", 0.5, 0, 0.4157], ["B", "1d", 0.5, 0.5, 0.8957]], "relaxed_in": "r²SCAN", "starting_structure": "a calculated one, made by putting other elements into a structure from the Materials Project or the Crystallography Open Database and relaxing it with the learned potential PET-OMat"}, "ground_state": {"method": "r²SCAN", "program": "our DFT code", "energy_above_hull_meV_per_atom": 25, "magnetic_order": "none"}, "run_times": {"this_property": ["Our DFT code, r²SCAN single point with Bader charges (8 atoms, 880 k-points): 35 s on 4 vCPUs (AMD EPYC)."]}}